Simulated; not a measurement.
{"formula": "Ni5Rh6Zn", "space_group": "Immm", "property": "magnetic ground state among collinear orders", "method": {"name": "r²SCAN", "program": "dft", "known_error": "On metals of V to Ni other than oxides and halides in our tests, it told rightly whether a magnet has a net moment or is an antiferromagnet in 82 of 96, made strong magnets' net moments 14% too large on average, and gave moments to 13 of 22 that have no magnetic order. Its competing phases and elements may have used any of our builds. Put on one zero, their energies agreed within 0.13 meV per atom in nine of ten, but about one magnetic run in fifty ended in another state."}, "notes": ["The moments are spins alone, and a site's is that within a sphere whose radius is about 0.4 of its atom's shortest bond.", "A label such as Ni1 counts that element's sites, in the structure's order.", "Moments that are too large can reverse the polarisation's sign, as they do in iron.", "In our tests r²SCAN made most magnetic metals' net moments too large, a few by over half. A weak moment can be several times too large, and even a large one may not be real."], "caution": "Some of these results are doubtful; see the notes after them.", "structure": {"cell": {"a": 3.733, "b": 7.222, "c": 11.248}, "sites": [["Ni", "2a", 0, 0, 0], ["Ni", "4i", 0, 0, 0.3273], ["Ni", "4j", 0.5, 0, 0.1695], ["Rh", "4h", 0, 0.2555, 0.5], ["Rh", "8l", 0, 0.2481, 0.1672], ["Zn", "2d", 0.5, 0, 0.5]], "relaxed_in": "r²SCAN", "starting_structure": "a calculated one from the Alexandria database"}, "values": {"magnetic_order": "ferromagnetic", "kind_of_order_is_decided_in_this_method": true, "net_moment_μB_per_formula_unit": 9.6, "magnetisation_T": 0.74, "site_moments_μB": {"Ni1": 1.02, "Ni2": 0.97, "Ni3": 1.02, "Rh1": 0.81, "Rh2": 0.86}, "spin_polarisation_at_fermi_level_percent": -49, "list_of_orders": [{"order": "parallel spins", "energy_meV_per_magnetic_atom": 0}, {"order": "spins opposed in none of the Ni2–Rh2 pairs at 2.54 Å, all of the Ni2–Ni3 pairs at 2.58 Å, all of the Ni3–Rh1 pairs at 2.60 Å and none of the Ni2–Rh1 pairs at 2.68 Å (0.5 to 0.8 μB on Ni and 0.3 μB on Rh)", "energy_meV_per_magnetic_atom": 26}, {"order": "spins opposed in none of the Ni2–Rh2 pairs at 2.54 Å, all of the Ni2–Ni3 pairs at 2.58 Å, all of the Ni3–Rh1 pairs at 2.60 Å and none of the Ni2–Rh1 pairs at 2.68 Å (0.4 to 0.8 μB on Ni and 0.3 μB on Rh)", "energy_meV_per_magnetic_atom": 26}, {"order": "spins opposed in all of the Ni2–Rh2 pairs at 2.54 Å, all of the Ni2–Ni3 pairs at 2.58 Å, none of the Ni3–Rh1 pairs at 2.60 Å and all of the Ni2–Rh1 pairs at 2.68 Å (0.6 μB on Ni and 0.2 μB on Rh)", "energy_meV_per_magnetic_atom": 36}]}, "ground_state": {"method": "r²SCAN", "program": "dft", "energy_above_hull_meV_per_atom": 62}, "notes_on_the_results": {"notes": ["By their coarse meshes of k-points, the list's energies can be several meV off.", "The polarisation is averaged over about 0.1 eV, and is negative since it favours the minority spin.", "This is the lowest state found from 35 collinear starts. The list's distances and energies, per Ni or Rh atom, are from rougher runs with fewer k-points, on the structure relaxed from parallel spins. With the two compared states relaxed and with the full k-points, the best other state (spins opposed in none of the Ni2–Ni3 pairs at 2.58 Å, none of Ni3–Rh1 at 2.60 Å and all of Ni2–Rh1 at 2.68 Å) lies 22 meV per Ni or Rh atom higher. The list leaves out further states, from +30 up.", "The best other state, which lay at +30 meV per Ni or Rh atom in the rougher runs, has relaxed into a structure that differs from the ground state's by a strain of up to 2.8% and shifts of up to 0.07 Å. A start with parallel spins that is relaxed from there reaches no clearly lower form.", "The ground state leaves out spin–orbit coupling, which is strong on Rh, and can change or remove the moments, and with them the order and any gap."]}}